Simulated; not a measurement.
{"formula": "Ag3AsS3", "space_group": "R3c", "property": "band gap", "method": {"name": "HSE06, without phonons or spin–orbit coupling, but for the values that name the coupling", "program": "dft", "known_error": "In our tests on 80 compounds of Cu or Ag, HSE06 missed the measured gap by 0.35 eV on average, and was usually too narrow."}, "notes": ["HSE06's band edges were sought on its k-mesh, at points where the ground state's bands lie at or near their edges, and where its own levels pointed to a narrower gap. So a place that symmetry doesn't fix is usually taken from those bands, and is only rough.", "Coordinates of k are in the reciprocal axes of the conventional cell."], "caution": "The crystal's structure or ground state is in some doubt; see the notes after the results.", "structure": {"cell": {"a": 10.733, "c": 9.138}, "sites": [["Ag", "18b", -0.0374, 0.3757, 0], ["As", "6a", 0, 0, 0.3829], ["S", "18b", 0.1159, 0.2155, 0.5026]], "relaxed_in": "r²SCAN", "starting_structure": "a calculated one from the Materials Project"}, "values": {"band_gap_eV": 1.9, "gap_type": "indirect", "valence_top_at": "Γ", "conduction_bottom_at": "zone-boundary point k = (0.5, 0.5, 0)", "least_direct_gap_eV": 2.47, "least_direct_gap_at": "near k = (0, 0, 0.55)", "band_gap_with_spin_orbit_eV": 1.89}, "measured": ["The measured optical gap is 2.01 eV, with the transitions taken as indirect, at an unstated temperature, from a Tauc plot, taken here to be of the form with space group R3c (Rudysh et al., Physics and Chemistry of Solid State, 2023).", "A measured optical gap includes the effect of vibrations, which usually narrow it, by as much as 1 eV in the widest gaps. The exciton's binding lowers it too, and only some calculations include that. It can lie above a calculated one where the gap is indirect or forbidden, or where it is read from a Tauc plot, which depends on the kind of transition that is assumed.", "Measured: band gap 2.0 eV (approximate).", "Measured: smallest direct gap 2.17 eV (optical absorption)."], "ground_state": {"method": "r²SCAN", "program": "dft", "energy_above_hull_meV_per_atom": 0, "band_gap_eV": 1.34, "magnetic_order": "none"}, "notes_on_the_results": {"notes": ["The gap with spin–orbit coupling is HSE06's, less the 0.01 eV that the coupling takes from the gap in r²SCAN on this structure.", "The remaining notes are on the crystal's structure and ground state.", "The crystal's relaxation moved far from the starting structure."]}, "run_times": {"this_property": ["HSE06 single point with band energies (14 atoms, 54 k-points, bands at 5 k-points): 62 s on 16 vCPUs (AMD EPYC).", "r²SCAN+SOC single point with band energies (14 atoms, 54 k-points, with a search for the band edges over many further k-points): 48 s on 16 vCPUs (AMD EPYC).", "Together these used 29 vCPU-minutes.", "Of these, the runs added for a study of the band edges with spin–orbit coupling (methods run: r²SCAN+SOC) used 13 vCPU-minutes.", "A calculation may also rest on runs that weren't added for it."]}}